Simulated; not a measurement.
{"formula": "Hf4MnPd", "space_group": "P4/mmm", "property": "magnetocrystalline anisotropy and orbital moments", "method": {"name": "r²SCAN with spin–orbit coupling, in the projected form, by second variation, summed by tetrahedra", "program": "dft", "known_error": "On 20 ferromagnetic metals in our tests, given their measured structures and orders, it had the measured easy direction for 16 and the anisotropy constant within a factor of two for 10, but another order can reverse its sign. r²SCAN has no unique form for spins that can tilt. On 60 random magnets with small cells, in the DFT code but with smearing, older PAW data and coarser k-meshes, the spin–orbit part in its multicollinear form, which we trust less, differed from the projected form's by a median of 21%, and had the other sign for 6. In the projected form, second variation came within 10% of self-consistent runs for 56 of the 58 of those that had both."}, "notes": ["The anisotropy field is 2K/M, the magnetic hardness is √(K/μ₀M²), and the bound on the energy product is for a coercivity as large as that field.", "With so heavy an element, second variation can be a third off a self-consistent result.", "The anisotropy is for 0 K, and includes the dipolar energy. We haven't tested the orbital moments against measurements.", "An element's sites are numbered as they come in the structure.", "The remaining notes are on the crystal's structure and ground state.", "r²SCAN can give a metal moments that are too large, or that the real one lacks, and can choose the wrong order."], "values": {"anisotropy_constant_MJ_per_m3": 5.82, "anisotropy_energy_meV_per_magnetic_atom": 4.3, "easy_axis": "c", "direction_is_clear_of_the_k_point_error": true, "anisotropy_field_T": 40, "magnetic_hardness_parameter": 7.39, "bound_on_the_energy_product_kJ_per_m3": 27, "spin_magnetisation_T": 0.37, "orbital_moments_μB": {"spins along c": {"Hf1": -0.01, "Hf2": -0.035, "Mn": -0.075, "Pd": 0.0}, "spins along a": {"Hf1": -0.015, "Hf2": -0.02, "Mn": -0.039, "Pd": 0.005}}}, "structure": {"cell": {"a": 3.211, "c": 11.39}, "sites": [["Hf", "2g", 0, 0, 0.3458], ["Hf", "2h", 0.5, 0.5, 0.1645], ["Mn", "1a", 0, 0, 0], ["Pd", "1d", 0.5, 0.5, 0.5]], "relaxed_in": "r²SCAN", "starting_structure": "a calculated one from the Alexandria database"}, "ground_state": {"method": "r²SCAN", "program": "dft", "energy_above_hull_meV_per_atom": 58, "magnetic_order": "ferromagnetic"}, "notes_on_the_results": {"notes": ["Spin–orbit coupling is added to the collinear state by second variation. In r²SCAN the spin moments within atomic spheres are Hf1 0.07, Hf2 −0.12, Mn 3.80 μB.", "The easy axis is c. Spins at right angles to it, along a, cost 4.27 meV per magnetic atom more, so K = 5.82 MJ/m³, to within about 0.15 from the k-points and how they are summed.", "In meV per magnetic atom, the energy along a less that along c is made of +4.51 from spin–orbit coupling in second variation with smearing, −0.15 from removing the smearing and −0.10 from the dipolar fields between the atoms (without a sample's shape). Half the change in each element's spin–orbit energy is Hf +4.25, Mn +0.22, Pd +0.01. That splits what two elements cause together equally between them, and would add up to the first part if second order were exact.", "Orbital moments are means over a site's atoms, projected on orthogonalised (Löwdin) atomic orbitals, in second variation, and positive where parallel to the atom's spin.", "The dipolar part is summed over the spin density of the run without spin–orbit coupling. It leaves out each atom's field on itself, taking an atom to be all the points that lie nearest to it.", "In its projected form, r²SCAN sees the spin density only along the direction that is being tested, so a tilt of the spins away from that direction has no exchange field.", "The finest k-mesh has 3,456 points. The directions' energies are summed on it by tetrahedra, which have no smearing but converge more slowly with the k-mesh. The density, the spin and orbital moments and the elements' shares have a Gaussian smearing of 0.1 eV. The PAW data and the cutoff, of 528 eV, are the defaults of the DFT code."]}, "run_times": {"this_property": ["r²SCAN single point (6 atoms, 432 k-points, spin-polarised): 38 s on 4 vCPUs (Intel Xeon).", "NumPy and SciPy, dipolar sum over the spin density: 4 s on 4 vCPUs (Intel Xeon).", "r²SCAN single point with force-theorem magnetic anisotropy, continued from the converged state (6 atoms, 432 k-points, 3,456-point k-mesh for the non-self-consistent bands, spin-polarised): 6.8 min on 4 vCPUs (Intel Xeon).", "Together these used 30 vCPU-minutes."]}}